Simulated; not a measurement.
{"formula": "NaFeP2O8", "space_group": "P-1", "property": "band gap", "method": {"name": "HSE06, without phonons or spin–orbit coupling", "program": "dft", "known_error": "In our tests on 44 magnetic insulators of 3d metals, HSE06 missed the measured gap, mostly an edge of absorption, by 0.7 eV on average, and was usually too wide."}, "notes": ["Whether the gap is direct is judged in the zone of the magnetic cell, which is twice as large as the crystal's primitive cell and folds its bands.", "Excitations within a partly filled d shell can absorb light far below this gap.", "The remaining notes are on the crystal's structure and ground state.", "r²SCAN+U can choose the wrong magnetic order, or give one to a crystal that really has none."], "caution": "The crystal's structure or ground state is in some doubt; see the notes after the results.", "values": {"band_gap_eV": 3.99, "gap_type": "direct", "least_direct_gap_eV": 3.99, "sizes_of_the_largest_moments_within_atomic_spheres_μB": {"Fe": 4.1}}, "structure": {"cell": {"a": 4.955, "b": 5.173, "c": 6.457, "alpha": 90.28, "beta": 97.99, "gamma": 117.9}, "sites": [["Na", "1a", 0, 0, 0], ["Fe", "1b", 0, 0, 0.5], ["P", "2i", 0.3086, 0.6244, 0.2665], ["O", "2i", 0.1671, 0.7599, 0.3911], ["O", "2i", 0.1679, 0.6074, 0.0148], ["O", "2i", 0.23, 0.3115, 0.3114], ["O", "2i", 0.3527, 0.1801, 0.7457]], "relaxed_in": "r²SCAN+U (U = 2.5 eV on Fe)", "starting_structure": "a guess, made by putting other elements into a known structure and scaling its cell"}, "ground_state": {"method": "r²SCAN+U", "program": "dft", "energy_above_hull_meV_per_atom": 106, "band_gap_eV": 2.76, "magnetic_order": "antiferromagnetic"}, "notes_on_the_results": {"notes": ["The remaining notes are on the crystal's structure and ground state.", "The crystal's relaxation began in space group P-3 with 12 atoms in the primitive cell, and didn't keep that symmetry.", "The pattern of the opposed spins is in doubt, since the order that was lowest in rougher runs seems to lack a change of structure by which the ground state gained."]}, "run_times": {"this_property": ["HSE06 single point with band energies (24 atoms, 30 k-points, bands at 7 k-points, spin-polarised): 71 s on 16 vCPUs (Intel Xeon)."]}}